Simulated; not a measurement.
{"formula": "CdSnP14", "space_group": "Pnma", "property": "band gap under pressure", "method": {"name": "r²SCAN, from cells of slightly less and more volume with the shape and atoms relaxed, at 0 K", "program": "dft", "known_error": "In our tests of r²SCAN on nine mostly stiff crystals without moments, the gap's dE/d ln V was on average 1.0 eV from the measured one and its dE/dP 7 meV per GPa, though a soft crystal's error per GPa can be many times that."}, "notes": ["The slopes leave out spin–orbit coupling, which can change them.", "The remaining notes are on the crystal's structure and ground state.", "The gap in r²SCAN is typically 20 to 30% too narrow, by our tests."], "caution": "Some of these results are doubtful; see the notes after them.", "structure": {"cell": {"a": 13.253, "b": 9.841, "c": 11.062}, "sites": [["Cd", "4c", 0.1792, 0.25, -0.0044], ["Sn", "4c", 0.3315, 0.25, 0.6002], ["P", "4c", 0.0267, 0.25, 0.8372], ["P", "4c", 0.0904, 0.25, 0.393], ["P", "4c", 0.3281, 0.25, 0.8439], ["P", "4c", 0.452, 0.25, 0.2237], ["P", "8d", 0.024, 0.5758, 0.8473], ["P", "8d", 0.0594, 0.082, 0.7115], ["P", "8d", 0.0808, 0.5784, 0.4102], ["P", "8d", 0.139, 0.0458, 0.1356], ["P", "8d", 0.18, 0.0763, 0.3251]], "relaxed_in": "r²SCAN", "starting_structure": "a calculated one from the Materials Project"}, "values": {"gap_slope_with_pressure_meV_per_GPa": -52.9, "gap_slope_with_log_volume_eV": 0.98, "least_direct_gap_slope_with_log_volume_eV": null, "hydrostatic_bulk_modulus_GPa": 18.6}, "ground_state": {"method": "r²SCAN", "program": "dft", "energy_above_hull_meV_per_atom": 0, "band_gap_eV": 1.58, "band_gap_with_spin_orbit_eV": 1.58, "magnetic_order": "none"}, "notes_on_the_results": {"notes": ["With 2% less and more volume (steps of 0.02 in ln V), and the shape and atoms relaxed, the pressure changes by +0.40 and −0.35 GPa, which is a bulk modulus of 18.6 GPa. Each 1% of volume changes a by 0.57%, b by 0.05% and c by 0.39%.", "The r²SCAN gap changes by −21 meV when squeezed and by +18 meV when stretched, so dE/d ln V is 0.98 eV and dE/dP is −52.9 meV per GPa.", "The least direct gap is given no slope, since the cell folds the bands of a smaller one.", "A slope of under 1 eV in the volume is within the method's error, so even its sign is unsure."]}, "run_times": {"this_property": ["r²SCAN relaxation in a fixed cell, 6 runs (64 atoms, 36 k-points): from 37 s (5 steps) to 2.7 min (6 steps) on 16 vCPUs, summing to 10 min.", "r²SCAN single point with band energies, 3 runs (64 atoms, 8 k-points, bands at 66 k-points): 86 s to 2.2 min each on 16 vCPUs (Intel Xeon), summing to 5.5 min.", "Together these used 4.2 vCPU-hours."]}}